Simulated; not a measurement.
{"formula": "Hg2GeSiP4", "space_group": "I-4", "property": "electric field gradients and quadrupole couplings", "method": {"name": "r²SCAN", "program": "dft", "known_error": "These runs use's own PAW data, which differ from the ground state's."}, "notes": ["The gradients are for atoms at rest. Vzz is the tensor's principal value of largest size. A coupling is the size of eQVzz/h, for the isotope's tabulated quadrupole moment Q (Stone, IAEA, INDC(NDS)-0833, 2021). A site's number counts its element's sites in the structure's order.", "Spin–orbit coupling is left out, which can move the gradients at and beside Hg. In our tests it moved some heavy elements' by next to nothing, and Bi's in Bi₂Se₃ by over half."], "caution": "Some of these results are doubtful; see the notes after them.", "structure": {"cell": {"a": 5.691, "c": 10.748}, "sites": [["Hg", "2a", 0, 0, 0], ["Hg", "2c", 0, 0.5, 0.25], ["Ge", "2b", 0, 0, 0.5], ["Si", "2d", 0, 0.5, 0.75], ["P", "8g", 0.2124, 0.2562, 0.628]], "relaxed_in": "r²SCAN", "starting_structure": "a calculated one from the Open Quantum Materials Database"}, "values": {"sites": {"Hg1": {"Vzz_1e21_V_per_m2": 8.01, "asymmetry": 0.0, "Vzz_axis": "along c", "isotope": "201Hg", "quadrupole_coupling_size_MHz": 75.0, "highest_NQR_line_MHz": 37.5}, "Hg2": {"Vzz_1e21_V_per_m2": 13.1, "asymmetry": 0.0, "Vzz_axis": "along c", "isotope": "201Hg", "quadrupole_coupling_size_MHz": 123, "highest_NQR_line_MHz": 61.4}, "Ge": {"Vzz_1e21_V_per_m2": -0.41, "asymmetry": 0.0, "isotope": "73Ge", "quadrupole_coupling_size_MHz": 1.93, "highest_NQR_line_MHz": 0.322}, "Si": {"Vzz_1e21_V_per_m2": -0.039, "asymmetry": 0.0}, "P": {"Vzz_1e21_V_per_m2": -4.66, "asymmetry": 0.96}}}, "ground_state": {"method": "r²SCAN", "program": "dft", "energy_above_hull_meV_per_atom": 4, "magnetic_order": "none"}, "notes_on_the_results": {"notes": ["We haven't compared a gradient at Hg1 and Hg2 with measurement, so the known error doesn't cover it.", "Where the asymmetry is near 1, Vzz's sign and axis say little.", "The remaining notes are on the crystal's structure and ground state.", "Without spin–orbit coupling, a narrow gap in r²SCAN of a compound of Sb, Te, Hg or Tl can be too wide as well as too narrow."]}, "run_times": {"this_property": ["r²SCAN single point with electric field gradients (8 atoms, 245 k-points): 32 s on 4 vCPUs (Intel Xeon)."]}}